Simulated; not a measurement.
{"material": "amorphous Zn₆₀In₄₀ oxide", "nominal_atomic_percent": {"In": 18.18, "O": 54.55, "Zn": 27.27}, "how_its_cells_were_made": "The learned potential PET-MAD-S 1.6 cooled 6 melts of about 99 atoms (starting temperature 2600 to 3300 K) at 57 to 190 K/ps, with its pressure corrected to DFT's, to 45% of their starting temperature, and then to 300 K in a few ps. VASP, in r²SCAN+rVV10 without spin, then relaxed each glass's atoms and volume at 0 K. Springs kept the hot anions from pairing. So fast a quench leaves more disorder than a real glass has, and the composition may really crystallise or unmix.", "cell": "Number 2 of 6. One cell's values scatter about the glass's.", "atoms_in_the_cell": {"In": 18, "O": 54, "Zn": 27}, "structure": {"method": "A learned potential's quench, last relaxed in r²SCAN+rVV10 by our DFT code.", "cubic_cell_side_angstrom": 10.876, "positions_angstrom": {"In": [[2.23, 2.63, 2.41], [6.7, 1.17, 7.27], [9.74, 2.11, 8.4], [10.65, 4.12, 0.1], [3.48, 5.4, 3.86], [3.19, 6.49, 7.46], [4.42, 1.25, 10.05], [3.54, 8.59, 4.1], [9.04, 7.52, 6.03], [3.03, 6.12, 1.01], [8.8, 9.83, 2.3], [6.04, 7.25, 9.22], [8.23, 2.91, 2.55], [10.33, 0.96, 0.54], [5.5, 0.34, 2.32], [6.95, 10.13, 10.03], [9.6, 9.81, 8.8], [0.22, 4.99, 3.82]], "O": [[9.84, 9.76, 4.09], [6.16, 2.1, 3.17], [9.82, 4.43, 2.2], [7.51, 0.04, 5.72], [5.25, 2.19, 6.18], [9.11, 6.08, 7.53], [9.94, 6.62, 4.42], [10.09, 6.05, 10.76], [10.04, 9.19, 6.8], [0.75, 10.39, 1.54], [9.15, 2.59, 10.49], [5.5, 5.02, 4.44], [1.78, 5.07, 10.48], [10.67, 8.31, 9.63], [8.19, 0.55, 8.64], [7.46, 5.75, 9.76], [1.16, 6.8, 7.58], [9.18, 1.13, 2.33], [6.76, 9.56, 2.83], [8.01, 3.07, 7.42], [8.87, 10.17, 0.19], [1.51, 1.3, 3.87], [5.41, 10.83, 8.5], [3.63, 6.79, 5.47], [0.12, 3.78, 8.7], [5.67, 2.81, 9.29], [2.05, 3.84, 4.21], [5.82, 5.78, 7.62], [2.86, 1.96, 8.71], [10.21, 1.57, 6.3], [7.77, 8.5, 8.85], [10.77, 4.11, 5.71], [4.26, 7.14, 2.63], [7.93, 3.91, 4.38], [7.17, 7.43, 5.13], [3.61, 4.3, 2.02], [6.87, 3.66, 1.12], [3.32, 4.49, 7.93], [4.82, 5.85, 10.6], [4.21, 8.01, 8.45], [3.84, 1.64, 1.35], [7.31, 6.55, 2.05], [2.19, 7.81, 0.11], [2.33, 9.96, 7.34], [10.04, 8.09, 1.93], [6.23, 0.82, 0.35], [4.86, 9.33, 5.52], [5.64, 8.64, 0.01], [1.62, 6.29, 2.88], [3.86, 10.01, 2.59], [0.04, 0.56, 9.32], [3.04, 10.56, 10.31], [1.53, 8.9, 4.57], [0.91, 2.5, 0.81]], "Zn": [[3.93, 2.74, 7.3], [2.62, 10.68, 1.32], [0.85, 2.4, 5.27], [9.06, 6.95, 9.4], [3.7, 8.76, 10.23], [6.58, 5.47, 0.6], [7.58, 4.86, 7.99], [0.29, 7.85, 3.49], [7.23, 2.48, 10.44], [4.24, 9.74, 7.29], [4.93, 4.57, 9.14], [5.14, 3.2, 1.83], [6.65, 9.44, 4.88], [1.85, 0.2, 8.78], [0.99, 6.74, 9.68], [6.04, 3.2, 4.8], [9.04, 3.22, 5.77], [0.69, 10.52, 3.61], [5.87, 7.99, 1.9], [5.6, 6.49, 5.83], [0.0, 5.2, 7.33], [9.41, 10.81, 5.64], [9.23, 6.38, 1.6], [7.31, 5.8, 3.85], [1.1, 8.78, 6.56], [2.01, 3.63, 9.21], [0.42, 8.69, 0.56]]}}, "density": {"method": "The volume that VASP's r²SCAN+rVV10 gave after the learned potential's quench.", "known_error": "It was 4% from the measured density (root mean square) in 45 oxide glasses and dense films.", "g_per_cm3": 6.06}, "thermal_conductivity": {"method": "Calculated by the harmonic theory of Allen and Feldman, in r²SCAN+rVV10 without spin, by our plane-wave PAW DFT code. That relaxed the cell's atoms again at its volume, to 0.003 eV/Å, and found its force constants by perturbation theory, at 500 eV and Γ. They were interpolated to 4×4×4 wavevectors, with the long-ranged forces of the Born charges. A mode's diffusivity sums its couplings to the others by the heat flux, and we gave that sum's delta function a Gaussian's standard deviation of 0.96 meV, which is four spacings of the lower half of the modes. The modes have Bose–Einstein statistics, and the structure is frozen at every temperature. Anharmonicity, the long free paths of sound waves, any electrons' heat and a film's interfaces are left out.", "known_error": "It usually reads low, and it failed its check on films. For about 55 bulk oxide glasses at room temperature, it gave a median 0.8 of the measured value, and 0.65 to 1.1 for eight in ten. About a quarter of those were measured as diffusivities, which we multiplied by our own heat capacities. For 19 oxide and nitride films the median was 0.8 too, but that range was 0.5 to 1.6, and it predicted the changes between one laboratory's films no better than assuming none. In–Zn and In–Ga–Zn oxides read 0.45 to 0.75, and no oxide of Hf or Zr could be checked. Other temperatures are nearly unchecked, and the cold values can be much lower still, as Si₃N₄'s was at 100 K.", "cautions": ["Some of these results are doubtful; see the notes after them."], "at_300_k_w_per_m_k": 0.746, "along_x_y_and_z_at_300_k_w_per_m_k": [0.798, 0.795, 0.645], "by_temperature_w_per_m_k": {"100 K": 0.446, "150 K": 0.569, "200 K": 0.652, "250 K": 0.708, "300 K": 0.746, "400 K": 0.791, "500 K": 0.815, "600 K": 0.829}, "notes_on_the_results": {"cautions": ["In this cell, the Bragg reflections are near or over our limit for a glass, so there may be some crystalline order."]}}, "dielectric_response": {"method": "Perturbation theory in r²SCAN+rVV10 by our DFT code, on a shifted 2×2×2 mesh, with the ions' part from the harmonic modes at Γ. One soft mode can dominate that part in a cell.", "known_error": "These weren't themselves checked against measurements. In 356 oxide cells both constants were a median 2% above those of a method in VASP, whose static constant erred by about 25% against measured oxides. That one was 1.6 to 1.8 times too high for five of nine films with much La or Zr, and only 0.4 to 0.6 of the four highest measured constants, those of Nb₂O₅, SrTa₂O₆, LaLuO₃ and a bismuth borate.", "electronic_dielectric_constant": 4.39, "static_dielectric_constant": 12.4, "mean_born_charges_e": {"In": 3.17, "O": -2.11, "Zn": 2.1}}, "notes_on_the_results": {"remarks": ["1 of the 6 melts showed Bragg peaks at first, and ended amorphous only when cooled again, faster."]}, "run_times": ["r²SCAN+rVV10 relaxation, perturbation theory with a field and Allen–Feldman sums in our DFT code (99 atoms): 747 s on 16 vCPUs (AMD EPYC)."]}